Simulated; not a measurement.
{"property": "how strain changes a hop's barrier", "host": "SiGe ordered as zinc blende", "formula": "SiGe", "defect": "an interstitial Zr", "symbol": "Zr_i", "method": "Plane-wave PAW DFT, in a supercell of 256 sites with one k-point away from Γ, Gaussian smearing of 0.01 eV and no symmetry, at 0 K and without vibrations, dispersion or spin–orbit coupling. The starts are the lowest form and the highest saddle of the lowest path for long-range travel that a search with elastic bands had found in r²SCAN, without strain and with an older build. r²SCAN relaxed the atoms to 0.005 eV/Å without strain, and to 0.01 at each strain of the series. The saddle, to twice those forces, came from a minimum-mode search that tested its curvature and order once but not its ends, and was mostly followed by relaxations across that mode and our own Newton steps along it. HSE06 and PBEsol each moved the atoms again, without strain. Each method has its own lattice and elastic constants, and its cutoff's middle is 450 eV in r²SCAN, 390 eV in HSE06 and 390 eV in PBEsol. Each relaxed cell was searched for lower electronic states, with an open shell's net spin held. A strained one starts from the unstrained structure and magnetic order, so another form may come lower under strain. Dipoles come from the stress less the perfect supercell's, averaged over the defect's own symmetry.", "known_error": "This kind missed its check against measurements. The main methods missed five measured migration volumes, all small, by 93% of their mean size on average. Only one was in a host with a gap, germanium, where r²SCAN has the right sign but over twice the size. No saddle's anisotropy was checked. A migration volume can depend on the supercell's size, mostly in oxides and Ge. In r²SCAN a larger supercell changed 13 of 77 migration volumes by over 10% and 0.5 Å³, with a median of 19% among those. Ten of them were among the 32 in oxides, and two among the five in Ge.", "definitions": "Strain and stress are positive in tension. The conventional cell's a lies along x and its b in the plane of x and y, and tensors are listed as xx, yy, zz, yz, xz and xy. The elastic dipole is minus the formation energy's slope in the strain, with the atoms' chemical potentials fixed. The relaxation volume is that energy's slope in the pressure, where 1 Å³ is 6.24 meV/GPa. It's the crystal's change of volume at a fixed number of sites. An atom's listed neighbours are only its nearest, and may leave out bonds that are over about a tenth longer. The barrier is the saddle's energy over the lowest form's, which needn't lie beside it, and leaves out the defect's formation. The migration dipole is the saddle's less the mean over the lowest form's orientations, and a positive migration volume means that pressure raises the barrier. Under biaxial strain the crystal is a film on the named plane with a free face, and under uniaxial stress a bar along the named direction with free sides, both by linear elasticity. Slopes are for the printed orientation under each equivalent plane or direction. The series takes at each sign the one that lowers the energy most, as if the defect could turn, and does so for the form and the saddle separately, so it gives the easiest copy of this hop, which needn't be enough for long-range travel. The barrier's slopes hold only while a strain splits the lowest form's orientations by less than kT.", "notes": ["This charge needn't be the stable one at a given Fermi level.", "In r²SCAN the program doubted the state or energy of the saddle (changed_orbitals)."], "host_crystal": {"space_group": "F-43m", "a_b_c_Å": {"r²SCAN": [5.547, 5.547, 5.547], "HSE06": [5.551, 5.551, 5.551], "PBEsol": [5.54, 5.54, 5.54]}, "volume_per_atom_Å3": {"r²SCAN": 21.33, "HSE06": 21.38, "PBEsol": 21.25}, "bulk_modulus_GPa": {"r²SCAN": 84, "HSE06": 85, "PBEsol": 81}, "elastic_constants_in_r²SCAN_GPa": {"C11": 149, "C12": 52, "C44": 77}, "band_gap_eV": {"r²SCAN": 0.77, "HSE06": 1.1, "PBEsol": 0.46}, "gap_under_pressure_meV_per_GPa": {"r²SCAN": -17.5, "HSE06": -17.6, "PBEsol": -19.4}}, "lowest_form": {"charge": 0, "net_spin_μB": 2, "structure_in_r²SCAN": {"point_group_within_0.04_Å": "3m", "in_words": "One Zr lies between the sites, with 4 Si at 2.49 to 2.55 Å and 6 Ge at 2.85 to 2.90 Å. The largest moments, in μB, are 0.63 on Zr, 0.11 on Ge, 0.11 on Ge and 0.11 on Ge.", "nearest_atoms_Å": ["Zr 0.00 0.00 0.00", "Si -1.44 -1.44 1.44", "Si 1.46 -1.50 -1.46", "Si -1.50 1.46 -1.46", "Si 1.46 1.46 1.50", "Ge 2.85 0.01 -0.01", "Ge 0.01 2.85 -0.01", "Ge 0.01 0.01 -2.85", "Ge 0.03 -2.90 -0.03", "Ge -2.90 0.03 -0.03", "Ge 0.03 0.03 2.90"]}, "Bader_charges_and_volumes_in_r²SCAN": "Zr +1.12 e and 15.4 Å³; the perfect host's Ge -0.35 e and 23.4 Å³; the perfect host's Si +0.35 e and 19.2 Å³", "elastic_dipole_eV": {"r²SCAN": [8.9, 8.9, 8.9, 0.4, 0.4, -0.4], "HSE06": [8.4, 8.4, 8.4, 0.5, 0.5, -0.5], "PBEsol": [7.5, 7.5, 7.5, 0.3, 0.3, -0.3]}, "relaxation_volume_Å3": {"r²SCAN": 17.0, "HSE06": 15.8, "PBEsol": 14.8}}, "saddle": {"charge": 0, "net_spin_μB": 2, "structure_in_r²SCAN": {"point_group_within_0.04_Å": "1", "in_words": "One Zr lies between the sites, with 3 Si at 2.53 to 2.63 Å and 3 Ge at 2.53 to 2.68 Å. The host's other largest moves are Si by 0.42 Å, Ge by 0.37 Å, Ge by 0.35 Å and Si by 0.35 Å. The largest moments, in μB, are 0.80 on Zr.", "nearest_atoms_Å": ["Zr 0.00 0.00 0.00", "Si 1.06 -0.57 -2.23", "Ge -0.87 -2.32 -0.53", "Si 0.88 2.29 0.73", "Ge -0.88 0.70 2.38", "Si -2.33 -0.73 0.96", "Ge 2.43 0.88 -0.73"]}, "Bader_charges_and_volumes_in_r²SCAN": "Zr +1.17 e and 16.2 Å³", "elastic_dipole_eV": {"r²SCAN": [16.6, 16.1, 12.4, -1.0, -7.1, 5.8], "HSE06": [16.6, 16.1, 11.5, -0.8, -7.0, 5.2], "PBEsol": [15.0, 14.1, 10.4, 0.1, -6.3, 4.9]}, "relaxation_volume_Å3": {"r²SCAN": 28.6, "HSE06": 27.7, "PBEsol": 26.1}}, "hop": {"largest_moves_between_its_ends": "Zr by (1.4, -1.4, 1.4) Å", "barrier_eV": {"r²SCAN": 2.08, "HSE06": 2.12, "PBEsol": 2.11}, "migration_dipole_eV": {"r²SCAN": [7.7, 7.2, 3.5, -1.0, -7.1, 5.8], "HSE06": [8.2, 7.6, 3.1, -0.8, -7.0, 5.2], "PBEsol": [7.6, 6.6, 2.9, 0.1, -6.3, 4.9]}, "migration_volume_Å3": {"r²SCAN": 11.6, "HSE06": 11.9, "PBEsol": 11.3}, "slopes_of_the_barrier": {"meV_per_%_of_biaxial_strain": {"(0 0 1)": {"r²SCAN": -125, "HSE06": -136, "PBEsol": -120}, "(0 1 0)": {"r²SCAN": -61, "HSE06": -59, "PBEsol": -54}, "(1 0 0)": {"r²SCAN": -53, "HSE06": -50, "PBEsol": -38}}, "meV_per_%_of_strain_under_uniaxial_stress": {"[1 1 0]": {"r²SCAN": -120, "HSE06": -119, "PBEsol": -109}, "[1 -1 0]": {"r²SCAN": -1, "HSE06": -12, "PBEsol": -6}, "[1 0 -1]": {"r²SCAN": -103, "HSE06": -101, "PBEsol": -92}, "[0 1 1]": {"r²SCAN": -15, "HSE06": -16, "PBEsol": -19}, "[0 1 -1]": {"r²SCAN": -35, "HSE06": -32, "PBEsol": -18}, "[1 0 1]": {"r²SCAN": 44, "HSE06": 45, "PBEsol": 40}}}, "classical_rates_with_an_assumed_prefactor_of_1e13_per_s": {"at_400_°C": {"log10_of_hops_per_s": {"r²SCAN": -2.5, "HSE06": -2.9, "PBEsol": -2.8}, "factor_at_1_GPa_of_pressure": {"r²SCAN": 0.29, "HSE06": 0.28, "PBEsol": 0.3}, "range_of_the_methods_in_decades": 0.4}, "at_1000_°C": {"log10_of_hops_per_s": {"r²SCAN": 4.8, "HSE06": 4.6, "PBEsol": 4.7}, "factor_at_1_GPa_of_pressure": {"r²SCAN": 0.52, "HSE06": 0.51, "PBEsol": 0.53}, "range_of_the_methods_in_decades": 0.2}}}, "agreement_of_the_methods": "Each of the defect's volumes and slopes has 3 methods. Of the 12 that aren't close to zero, they agree on every sign, and their range is a median 12% of the largest size.", "series_in_r²SCAN": {"hydrostatic_pressure": {"volume_change_%": [-1.5, 0.0, 1.5], "pressure_GPa": [1.31, 0.0, -1.22], "lowest_form": {"change_in_formation_energy_meV": [137, 0, -131], "mean_distance_from_Zr_to_its_4_nearest_Si_Å": [2.53, 2.539, 2.547]}, "saddle": {"change_in_formation_energy_meV": [228, 0, -224], "mean_distance_from_Zr_to_its_3_nearest_Si_Å": [2.563, 2.573, 2.585]}, "barrier_eV": [2.166, 2.075, 1.982]}, "biaxial_strain_on_(0 0 1)_unless_another_is_named": {"strain_%": [-2.0, -1.0, 0.0, 1.0, 2.0], "stress_GPa": [-3.53, -1.7, 0.0, 1.59, 3.07], "volume_change_per_unit_strain": 1.3, "lowest_form": {"change_in_formation_energy_meV": [195, 100, 0, -135, -294], "mean_distance_from_Zr_to_its_4_nearest_Si_Å": [2.525, 2.532, 2.539, 2.546, 2.554]}, "saddle": {"plane": ["(1 0 0)", "(1 0 0)", null, "(0 0 1)", "(0 0 1)"], "change_in_formation_energy_meV": [256, 147, 0, -256, -532], "mean_distance_from_Zr_to_its_3_nearest_Si_Å": [2.564, 2.568, 2.573, 2.58, 2.59]}, "barrier_eV": [2.136, 2.122, 2.075, 1.954, 1.837]}, "uniaxial_stress_along_[1 1 0]_unless_another_is_named": {"strain_%": [-1.0, 0.0, 1.0], "stress_GPa": [-1.63, 0.0, 1.55], "volume_change_per_unit_strain": 0.63, "lowest_form": {"direction": ["[1 1 0]", null, "[1 -1 0]"], "change_in_formation_energy_meV": [41, 0, -70], "mean_distance_from_Zr_to_its_4_nearest_Si_Å": [2.537, 2.539, 2.543]}, "saddle": {"direction": ["[1 0 1]", null, "[1 1 0]"], "change_in_formation_energy_meV": [2, 0, -184], "mean_distance_from_Zr_to_its_3_nearest_Si_Å": [2.569, 2.573, 2.581]}, "barrier_eV": [2.036, 2.075, 1.962]}}, "run_times": ["r²SCAN relaxation and search for lower states of the perfect supercell, in the DFT code (256 atoms): 131 s on 32 vCPUs (AMD EPYC).", "r²SCAN relaxation and search for lower states, in the DFT code (257 atoms): 294 s on 32 vCPUs (AMD EPYC).", "r²SCAN relaxations and searches for lower states under strain of the perfect supercell, in the DFT code, 6 runs (256 atoms): 213 to 484 s each on 32 vCPUs (AMD EPYC).", "r²SCAN relaxations and searches for lower states under strain, in the DFT code (257 atoms): 3,268 s on 32 vCPUs (Intel Xeon).", "r²SCAN saddle search and search for lower states, in the DFT code (257 atoms): 7,222 s on 32 vCPUs (AMD EPYC).", "r²SCAN saddle searches and searches for lower states under strain, in the DFT code (257 atoms): 5,484 s on 32 vCPUs (AMD EPYC).", "HSE06 relaxation and search for lower states of the perfect supercell, in the DFT code (256 atoms): 55 s on one H200.", "HSE06 relaxation and search for lower states, in the DFT code (257 atoms): 3,224 s on 32 vCPUs (AMD EPYC).", "HSE06 saddle search and search for lower states, in the DFT code (257 atoms): 15,600 s on 32 vCPUs (Intel Xeon).", "PBEsol relaxation and search for lower states of the perfect supercell, in the DFT code (256 atoms): 169 s on 16 vCPUs (AMD EPYC).", "PBEsol relaxation and search for lower states, in the DFT code (257 atoms): 1,559 s on 16 vCPUs (Intel Xeon).", "PBEsol saddle search and search for lower states, in the DFT code (257 atoms): 1,953 s on 16 vCPUs (AMD EPYC 9755)."]}